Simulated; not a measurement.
{"formula": "YVO4", "space_group": "I4_1/amd", "property": "the optical frequencies, with the atoms that move in each", "method": {"name": "lattice dynamics at Γ, starting from the crystal as relaxed in LDA", "program": "our DFT code", "run_in": "LDA", "as_run": ["Our DFT code calculated the vibrations at Γ by perturbation theory in LDA, for the relaxed crystal."], "in_general": "The harmonic frequencies at the zone centre of the primitive cell are calculated in the ground state's own method and magnetic order, for a metal or an insulator. They leave out the longitudinal shift, anharmonicity and the rest of the zone, so they can't show that a crystal is stable. Against 15 or more crystals' measurements, r²SCAN's and HSE06's highest frequency was typically 2 or 3% off, more if soft. Our DFT code gives the force constants, or VASP the forces on displaced atoms, from which our own scripts take them. The scripts impose the crystal's symmetry and the acoustic sum rule, and find the modes."}, "notes": ["Our DFT code calculated the vibrations at Γ by perturbation theory in LDA, for the relaxed crystal."], "values": {"lowest_optical_vibration_at_Γ_in_cm⁻¹": 80, "highest_vibration_at_Γ_without_the_longitudinal_shift_in_cm⁻¹": 921}, "structure": {"origin_choice": 2, "cell": {"a": 7.036, "c": 6.186}, "sites": [["Y", "4a", 0, 0.75, 0.125], ["V", "4b", 0, 0.25, 0.375], ["O", "16h", 0, 0.065, 0.1996]], "relaxed_in": "LDA", "starting_structure": "a measured one from the Crystallography Open Database"}, "notes_on_the_results": {"notes": ["Optical vibrations at Γ in cm⁻¹, each with the element that has the largest share of its kinetic energy: 80 (100% O), 136 (×2, 34% Y), 164 (81% Y), 167 (100% O), 169 (×2, 66% O), 198 (×2, 47% O), 247 (52% Y), 261 (100% O), 269 (×2, 79% O), 272 (×2, 42% O), 274 (47% O), 307 (×2, 74% O), 337 (100% O), 380 (×2, 88% O), 382 (100% O), 452 (100% O), 454 (63% O), 484 (78% O), 810 (×2, 69% O), 839 (63% O), 848 (68% O), 863 (×2, 71% O), 906 (100% O), 921 (100% O). In a polar crystal these are the transverse frequencies.", "Each element's frequency in cm⁻¹, if one of its atoms moved in every primitive cell, all in step, with the other atoms held, as a root mean square over sites and directions: Y 195, V 520 and O 507. The root mean square of all the frequencies at Γ, with the three acoustic ones as zero, is 472 cm⁻¹."]}, "run_times": {"this_calculation": ["Our DFT code, LDA DFPT Γ-point phonons with their ground state (12 atoms, 5×5×5 k-mesh): 35 s on 16 vCPUs (AMD EPYC)."]}}